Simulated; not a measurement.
{"material": "amorphous SiO₂/largely crystalline HfO₂ with an oxide layer of 75% Ce and 25% Ga", "family": "dipole layers between amorphous silica and largely crystalline hafnia", "design": {"dopant": "Ce", "codopant": "Ga", "share": 25}, "added_cations_1e14_per_cm2": {"Ce": 5.44, "Ga": 1.81}, "method": "Learned potentials made this structure. NEP89 quenched the two films, and PET-MAD relaxed them, and then, with every mass set to 25 u, melted the middle of the stack at 5000 K, held it at 3200 K for 4.5 ps, cooled it to 1400 K in 9 ps and then to 100 K, and relaxed it. r²SCAN at 500 eV (PAW, Γ point, dipole correction) then relaxed it for up to 12 steps, towards 0.12 eV/Å. Atoms tagged 0 stayed where the potentials put them, and those tagged 2 moved as one body. The undoped stacks' and crystalline oxides' values were calculated beforehand in the DFT code, with the same PAW files. A threshold shift is the vacuum step of a blank, which is the same stack with a layer of HfO₂, less this stack's.", "check_against_measurements": "This method missed its check: for six elements, differences between mean shifts were 0.32 V off, where 0.25 was allowed and predicting no change gives 0.44. That supports a large change's direction, and not its size. The other quantities are unchecked. No measured shift was compared for Ce. No measured shift was compared for Ga.", "limits": "There is no silicon channel, gate metal or fixed charge, and the layer was put at the interface by hand. The potentials have no explicit long-range electrostatics. PET-MAD's energies favour large dipoles more than r²SCAN's do, so it probably exaggerates differences between layers. The slab's free faces can set its gap. The melt's height is fixed by an assumed volume for each oxide, which the added thickness mostly repeats.", "note": "This is one small glass. Its step scatters from glass to glass by 0.6 to 1.2 V, depending on the layer, so only the mean of many is a prediction. A state's shares are as the DFT code divides it among the atoms, and another division would give other shares.", "zero_of_the_shifts": "The blank only adds HfO₂ to HfO₂, which should shift nothing, yet its vacuum step lies 0.26 ± 0.05 V from that of the stack with no layer, for an unknown cause. So the zero of these shifts is unsure by about that much, and those from the blank were mostly more negative than the measured ones.", "threshold_shift_of_all_cells_V": {"mean": -0.463, "standard_error": 0.065, "cells": 123, "mean_from_the_stack_with_no_layer": -0.201}, "r2SCAN": {"vacuum_step_hafnia_less_silica_eV": -2.724, "slab_gap_eV": 0.45, "highest_filled_state_shares": {"Si": 0.04, "O": 0.95, "Hf": 0.0, "Ce": 0.0, "Ga": 0.0}, "lowest_empty_state_shares": {"Si": 0.0, "O": 0.03, "Hf": 0.0, "Ce": 0.97, "Ga": 0.0}, "threshold_shift_V": 1.306, "largest_force_left_eV_per_angstrom": 0.321, "dopants": {"Ce": {"effective_coordination_number": 4.83, "oxygen_bond_angstrom": 2.241, "share_of_its_oxygens_on_Si": 0.42, "share_of_its_oxygens_on_Hf": 0.42}, "Ga": {"effective_coordination_number": 3.89, "oxygen_bond_angstrom": 1.841, "share_of_its_oxygens_on_Si": 0.14, "share_of_its_oxygens_on_Hf": 0.71}}, "Si_O_Si_bridges": 43, "oxygens_on_one_Si": 12, "O_O_bonds": 0}, "structure_from_the_learned_potentials": {"cell_angstrom": [10.5, 10.5, 29.0], "elements": "Si O O Si Si Si Si O O Si Si O Si O O O O O O Si O O Si O O O O Si O Si O Si O O O O O O Si O O O Si O Si O Si Si O Si O Si Si O O Si O O O O O O O Si O Si O O O O O O O O O Hf Hf Hf O O O Hf O Hf O Hf O Hf Hf Hf O O O Hf O O Hf Hf O O Hf Hf O O O Hf O O Hf O O Hf O O O O O Hf Hf O O Hf O O Hf O O Hf Hf O O O O O O O O O O O Hf O O O O Ce O O O O O Ce O Ga Ce Ce Ce O O O Ga O O O O Ce O", "tags": "00011000001101010111011001100101111101110100111110001101111001001010101012121222221222212211211211212121112211121121212211221222211121121121112211111111111111111111111", "positions_angstrom": [[0.76, 0.581, 5.829], [4.452, 4.374, 7.995], [8.65, 3.185, 6.718], [2.233, 2.204, 13.54], [8.907, 4.7, 10.35], [4.683, 7.5, 6.528], [5.706, 1.906, 5.921], [0.191, 9.733, 6.535], [2.17, 0.05, 5.176], [8.631, 1.666, 6.129], [6.498, 6.442, 10.592], [2.867, 8.765, 10.135], [9.533, 9.768, 7.678], [2.682, 2.839, 14.982], [4.379, 6.017, 5.915], [3.072, 5.356, 12.678], [1.183, 1.844, 6.754], [1.326, 3.264, 12.751], [4.434, 4.702, 16.598], [8.918, 7.13, 12.096], [5.341, 3.475, 5.657], [5.714, 10.384, 9.424], [4.325, 0.156, 12.903], [3.704, 10.429, 7.431], [3.813, 7.754, 7.884], [5.902, 2.72, 14.793], [9.33, 3.411, 11.249], [9.352, 4.511, 7.322], [2.787, 3.875, 6.018], [8.842, 4.996, 19.275], [4.206, 8.718, 5.538], [6.652, 0.204, 10.728], [10.098, 9.891, 9.215], [5.624, 10.48, 11.98], [7.972, 9.83, 10.528], [0.865, 9.939, 11.35], [7.197, 1.58, 5.378], [7.198, 1.746, 10.988], [3.579, 3.366, 9.069], [7.349, 6.856, 9.195], [8.646, 0.603, 7.371], [3.683, 3.843, 10.589], [1.56, 3.396, 6.965], [2.054, 3.38, 8.511], [3.836, 7.603, 9.522], [8.013, 1.359, 19.652], [3.843, 5.302, 11.255], [8.527, 2.145, 11.843], [3.138, 6.24, 10.1], [7.62, 7.162, 7.677], [9.89, 1.242, 5.136], [4.726, 0.668, 8.461], [2.072, 8.909, 11.546], [8.331, 2.445, 13.423], [8.622, 8.436, 7.674], [9.674, 9.903, 10.826], [5.319, 7.619, 10.107], [3.902, 1.785, 9.282], [7.362, 7.164, 11.805], [9.582, 4.357, 8.918], [0.354, 4.46, 6.686], [4.652, 7.271, 15.261], [4.675, 0.869, 5.201], [4.265, 4.461, 6.37], [9.491, 0.807, 11.826], [3.661, 10.243, 5.806], [5.354, 5.661, 11.54], [8.454, 5.859, 7.093], [7.338, 4.9, 10.477], [5.608, 1.663, 7.538], [3.207, 9.478, 12.637], [6.298, 7.531, 6.79], [3.002, 3.082, 18.678], [6.442, 1.491, 23.862], [9.65, 4.278, 15.347], [5.004, 1.49, 22.336], [4.347, 1.566, 18.576], [10.259, 4.985, 22.332], [6.116, 10.239, 22.049], [8.886, 4.984, 23.8], [3.59, 6.745, 21.857], [10.254, 1.489, 22.333], [7.226, 5.355, 15.631], [5.001, 8.491, 22.342], [3.588, 10.243, 21.854], [7.589, 10.238, 23.434], [8.848, 3.23, 21.849], [1.466, 6.845, 19.552], [7.592, 6.737, 23.435], [7.592, 3.234, 23.432], [0.998, 9.191, 15.12], [10.125, 0.865, 16.027], [3.63, 8.495, 23.814], [1.2, 3.245, 19.597], [5.64, 6.884, 17.976], [8.842, 6.74, 21.85], [1.277, 10.155, 19.895], [6.838, 10.162, 19.626], [1.19, 8.49, 23.861], [7.855, 8.434, 19.757], [2.339, 6.74, 23.439], [6.96, 3.021, 19.977], [6.125, 3.238, 22.041], [0.45, 1.495, 20.32], [7.593, 4.99, 20.353], [3.986, 4.872, 18.651], [0.875, 3.237, 22.041], [6.447, 4.986, 23.862], [7.784, 3.438, 15.06], [0.342, 7.053, 17.957], [10.304, 4.965, 20.01], [2.341, 3.237, 23.436], [4.344, 1.542, 16.622], [0.073, 8.442, 20.199], [0.868, 6.739, 22.048], [3.072, 6.642, 18.187], [0.866, 10.24, 22.048], [9.325, 8.481, 18.277], [2.337, 10.241, 23.438], [8.882, 8.49, 23.805], [5.118, 5.317, 20.218], [6.611, 6.788, 19.787], [3.632, 1.49, 23.811], [3.597, 3.236, 21.853], [4.06, 8.427, 18.304], [6.117, 6.74, 22.051], [1.195, 4.987, 23.861], [10.253, 8.49, 22.334], [5.008, 4.987, 22.338], [9.509, 8.637, 11.983], [9.402, 6.57, 13.549], [8.007, 10.152, 17.872], [8.838, 10.24, 21.848], [2.657, 0.512, 18.737], [5.525, 1.373, 20.267], [6.442, 8.489, 23.864], [2.585, 8.562, 19.694], [7.798, 2.067, 16.515], [1.189, 1.493, 23.863], [2.259, 5.02, 19.892], [9.226, 1.489, 17.812], [5.598, 3.291, 18.586], [3.636, 4.988, 23.806], [8.882, 1.484, 23.807], [8.931, 8.118, 16.348], [1.75, 0.454, 16.356], [7.834, 10.234, 14.586], [1.656, 7.59, 12.428], [4.731, 10.324, 14.446], [8.414, 6.327, 18.468], [9.691, 6.006, 11.091], [2.799, 7.906, 14.629], [5.386, 10.185, 18.179], [5.653, 6.075, 16.166], [0.975, 5.357, 12.919], [9.883, 10.31, 14.036], [6.321, 0.367, 15.788], [5.339, 8.449, 20.143], [3.554, 1.588, 12.781], [1.36, 6.256, 14.875], [4.347, 3.147, 15.599], [8.544, 3.558, 18.608], [0.424, 2.632, 17.933], [3.09, 9.171, 16.723], [0.104, 10.178, 18.256], [9.624, 6.262, 15.806], [1.332, 0.939, 14.037]]}, "structure_after_r2SCAN": {"cell_angstrom": [10.5, 10.5, 29.0], "elements": "Si O O Si Si Si Si O O Si Si O Si O O O O O O Si O O Si O O O O Si O Si O Si O O O O O O Si O O O Si O Si O Si Si O Si O Si Si O O Si O O O O O O O Si O Si O O O O O O O O O Hf Hf Hf O O O Hf O Hf O Hf O Hf Hf Hf O O O Hf O O Hf Hf O O Hf Hf O O O Hf O O Hf O O Hf O O O O O Hf Hf O O Hf O O Hf O O Hf Hf O O O O O O O O O O O Hf O O O O Ce O O O O O Ce O Ga Ce Ce Ce O O O Ga O O O O Ce O", "tags": "00011000001101010111011001100101111101110100111110001101111001001010101012121222221222212211211211212121112211121121212211221222211121121121112211111111111111111111111", "positions_angstrom": [[0.76, 0.581, 5.829], [4.452, 4.374, 7.995], [8.65, 3.185, 6.718], [2.425, 2.05, 13.302], [8.847, 4.654, 10.321], [4.683, 7.5, 6.528], [5.706, 1.906, 5.921], [0.191, 9.733, 6.535], [2.17, 0.05, 5.176], [8.631, 1.666, 6.129], [6.46, 6.429, 10.587], [2.845, 8.782, 10.05], [9.533, 9.768, 7.678], [2.89, 3.048, 14.48], [4.379, 6.017, 5.915], [2.94, 5.401, 12.626], [1.183, 1.844, 6.754], [1.421, 2.933, 12.397], [4.519, 4.508, 16.466], [8.922, 7.098, 12.05], [5.341, 3.475, 5.657], [5.699, 10.293, 9.354], [4.472, -0.032, 12.766], [3.704, 10.429, 7.431], [3.813, 7.754, 7.884], [6.023, 2.51, 14.794], [9.283, 3.376, 11.254], [9.352, 4.511, 7.322], [2.787, 3.875, 6.018], [8.966, 4.792, 19.096], [4.206, 8.718, 5.538], [6.71, 0.095, 10.582], [10.22, 9.878, 9.166], [5.804, 10.299, 11.902], [8.036, 9.75, 10.355], [0.911, 9.95, 11.417], [7.197, 1.58, 5.378], [7.218, 1.658, 10.782], [3.581, 3.359, 9.059], [7.331, 6.841, 9.198], [8.646, 0.603, 7.371], [3.631, 3.844, 10.591], [1.56, 3.396, 6.965], [2.054, 3.38, 8.511], [3.833, 7.606, 9.494], [8.154, 1.192, 19.449], [3.781, 5.308, 11.226], [8.491, 2.036, 11.712], [3.121, 6.248, 10.059], [7.62, 7.162, 7.677], [9.89, 1.242, 5.136], [4.726, 0.668, 8.461], [2.106, 8.88, 11.479], [8.181, 2.227, 13.275], [8.622, 8.436, 7.674], [9.707, 9.87, 10.718], [5.297, 7.619, 10.136], [3.93, 1.784, 9.31], [7.355, 7.118, 11.809], [9.582, 4.357, 8.918], [0.354, 4.46, 6.686], [4.816, 6.901, 14.91], [4.675, 0.869, 5.201], [4.265, 4.461, 6.37], [9.503, 0.745, 11.71], [3.661, 10.243, 5.806], [5.298, 5.644, 11.546], [8.454, 5.859, 7.093], [7.283, 4.865, 10.463], [5.608, 1.663, 7.538], [3.346, 9.3, 12.533], [6.298, 7.531, 6.79], [3.133, 2.747, 18.655], [6.598, 1.26, 23.661], [9.756, 4.18, 14.613], [5.16, 1.259, 22.135], [4.487, 1.291, 18.322], [10.415, 4.755, 22.131], [6.272, 10.008, 21.848], [9.043, 4.754, 23.599], [3.746, 6.515, 21.656], [10.41, 1.259, 22.132], [7.389, 5.144, 15.605], [5.157, 8.261, 22.141], [3.744, 10.012, 21.653], [7.745, 10.008, 23.233], [9.004, 2.999, 21.648], [1.608, 6.599, 19.366], [7.748, 6.507, 23.233], [7.748, 3.004, 23.231], [1.176, 8.912, 14.876], [10.324, 0.525, 15.841], [3.787, 8.264, 23.613], [1.305, 3.025, 19.44], [5.81, 6.769, 17.765], [8.998, 6.509, 21.649], [1.461, 9.9, 19.716], [7.004, 9.981, 19.424], [1.346, 8.26, 23.66], [7.989, 8.237, 19.606], [2.495, 6.509, 23.238], [7.059, 2.83, 19.735], [6.281, 3.008, 21.84], [0.612, 1.241, 20.111], [7.73, 4.78, 20.177], [4.084, 4.575, 18.505], [1.032, 3.007, 21.84], [6.604, 4.755, 23.661], [7.906, 3.293, 14.902], [0.495, 6.833, 17.765], [10.427, 4.751, 19.828], [2.497, 3.007, 23.234], [4.177, 1.359, 16.379], [0.216, 8.216, 20.013], [1.024, 6.509, 21.847], [3.256, 6.406, 18.086], [1.022, 10.01, 21.847], [9.48, 8.274, 18.145], [2.493, 10.01, 23.237], [9.039, 8.259, 23.604], [5.29, 5.045, 19.993], [6.759, 6.59, 19.583], [3.788, 1.26, 23.609], [3.753, 3.006, 21.652], [4.197, 8.224, 18.169], [6.273, 6.51, 21.85], [1.351, 4.756, 23.66], [10.409, 8.26, 22.133], [5.164, 4.756, 22.136], [9.557, 8.567, 11.808], [9.429, 6.699, 13.532], [8.234, 9.954, 17.741], [8.994, 10.01, 21.646], [2.916, 0.081, 18.525], [5.66, 1.152, 20.059], [6.599, 8.258, 23.663], [2.722, 8.284, 19.584], [8.094, 1.873, 16.278], [1.346, 1.262, 23.662], [2.38, 4.773, 19.719], [9.442, 1.243, 17.601], [5.722, 3.013, 18.304], [3.792, 4.758, 23.605], [9.038, 1.254, 23.606], [9.058, 7.941, 16.225], [1.998, -0.026, 16.157], [8.014, 10.006, 14.402], [1.644, 7.557, 12.303], [4.889, 10.198, 14.312], [8.559, 6.145, 18.313], [9.654, 5.904, 11.121], [2.934, 7.362, 14.172], [5.598, 9.996, 17.921], [5.77, 5.866, 16.031], [0.778, 4.887, 12.867], [10.142, 10.049, 13.831], [6.53, 0.23, 15.516], [5.482, 8.248, 19.955], [3.735, 1.398, 12.568], [1.321, 5.97, 14.697], [4.391, 2.977, 15.419], [8.654, 3.388, 18.378], [0.554, 2.479, 17.754], [3.321, 8.796, 16.478], [0.333, 9.92, 18.061], [9.728, 6.122, 15.659], [1.618, 0.816, 13.999]]}, "run_times": ["melt and quench of 2 cells with the learned potential PET-MAD, 64 runs (167 atoms): 2,063 to 5,001 s each on 4 vCPUs (AMD EPYC, Intel Xeon).", "r²SCAN relaxation, 128 runs (167 atoms): 434 to 13,799 s each on 16 vCPUs (AMD EPYC, Intel Xeon).", "HSE06 single point, 4 runs (167 atoms): 563 to 1,136 s each on 16 vCPUs (AMD EPYC, Intel Xeon)."]}